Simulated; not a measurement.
{"defect": "a dangling bond on Ge, backed by three Ge", "passivant": "NH₂", "place": "0.5 Å into the Ge from interface 2, the lower (001) face of Ge under Al₂O₃", "stack": "Al₂O₃ on Ge(001)", "series": ["one dangling bond's passivants (at H116, a dangling bond on Ge, backed by three Ge) in a stack of Al₂O₃ on Ge(001), by the passivant", "NH₂ on the dangling bonds in a stack of Al₂O₃ on Ge(001)"], "model": "The clean cell has 242 atoms and is 11.4 × 11.4 Å in the plane. It repeats 17 Å of Ge and 13 Å of amorphous Al₂O₃, with no vacuum. The cell is a periodic stack of 17 Å of Ge(001), at its own r²SCAN lattice in the plane, and 13 Å of amorphous Al₂O₃, of about 3.1 g/cm³. The channel's two faces have 25 Ge–O and 4 Ge–H bonds, and 2 Ge–Ge between their own atoms. The film has just enough oxygen to close every shell. The learned potentials NEP89 and PET-MAD melted the film and cooled it over about 140 ps, with restraints that kept the faces' chosen bonds, the layers and a small dipole, and kept it from crystallising. It was chosen from several such quenches for a clean gap and a weak field in the channel, in r²SCAN. r²SCAN made and undid 12 defects in it, to let it settle, and relaxed its atoms and its period. A real interface has many local structures, and this is only one model. ", "method": "Plane-wave PAW DFT in our DFT code, with waves that fade out about a cutoff of 510 eV and end at 561, the one k-point (¼, ¼, ¼) and 0.01 eV of Gaussian smearing. The meta-GGA r²SCAN and the screened hybrid HSE06 each relaxed all the atoms, at a fixed lattice. The learned potential PET-MAD, which knows no charge, relaxed 11 starts of the bare defect and 62 with the passivant, and proposed their forms. Rough neutral single points, and then the relaxed states' orbitals, suggested which charges could be stable with the Fermi level between about -1.6 and 2.5 eV on HSE06's scale below. No charge past ±4 was tried, nor past ±2 in a cell that differs from the clean one only by an O atom or an added H. r²SCAN relaxed the likeliest forms, and any that were built by rule, with the charge +1, 0 or −1 when bare and 0 with the passivant. In each charge that the passivated one held, it also relaxed any new form among the lowest two that another learned potential found from those forms and 32 or more distortions. For the passivated defect that search had two rounds, whose starts and forms are counted together, repeats included. The second had more and other distortions, and handed up to twice as many forms to r²SCAN. HSE06 relaxed the lowest of them, and further starts. Each charge's lowest state was then solved again with a free spin and a search for lower electronic states. A charge counts only if it stays at the defect, and its periodic images are removed by this study's own solution of Komsa and Pasquarello's model for layered dielectrics. The single points are only of the charges that HSE06 holds. So small a cell can't show a shallow level. A layer's band edges are calculated apart, in the same functional on a k-mesh, and lined up by the potential at its inner atoms. They are the bulk material's, and lack a thin layer's confinement, though a monolayer's are those of the lone sheet. A crystal's have r²SCAN's shift from spin–orbit coupling, which nothing else has, and a glass's lie in the tails of its bands. No energy has vibrations or temperature.", "known_errors": "Against 10 measured activation energies of H₂'s reaction with dangling bonds and of the H's loss, with zero-point terms, HSE06 was 0.35 eV off on average (16% of their size). That missed our marks, but beat predicting no change between like cases. The others' mean misses were: HISS 0.36 eV (17%), r²SCAN 0.39 eV (18%). At the Si and Ge of a channel, its barriers counted from H₂ in the gas were on average 0.33 eV too low (21%), and its energies to free an H atom 0.48 eV too high (18%). Some of the measured barriers count from H₂ dissolved in the oxide, which could move that first error by 0.1 eV (6%) either way. Those are all in Si, SiGe, SiC or SiO₂, and no other material's, passivant's or step's energy was checked. r²SCAN's anharmonic X–H stretches were on average 2.6% from 12 measured ones, some of them on free surfaces. That failed our check, as it did no better between like cases than predicting no change. Against 10 measured levels of dangling bonds at Si and SiC under SiO₂, HSE06 was 0.58 eV off on average (28% of the gap). That failed our check, as it did no better between like cases than predicting no change. On Si its +1/0 levels were on average 0.31 eV too low (28%), and its 0/−1 levels 0.13 eV too high (12%). On SiC those of a C adatom over a second-layer C, which may not be the measured centre, were 2.01 eV too high (62%). Against 46 measured levels of main-group defects in bulk crystals, placed in the middle of such stacks' channels, HSE06 gave a value for 43, and was 0.13 eV off on average (7% of the gap). That missed our marks, but beat predicting no change between like cases. Against 24 measured levels of transition metals placed likewise, HSE06 was 0.18 eV off on average (13% of the gap). That passed our check. Against 9 measured levels in insulators, which are less surely assigned, HSE06 gave a value for 7, and was 0.54 eV off on average (8% of the insulator's calculated gap), mostly too low. That missed our marks, but beat predicting no change between like cases. Against 36 measured valence offsets at insulators, HSE06 was 0.73 eV off on average (36% of their size), mostly too low. That missed our marks, but beat predicting no change between like cases. HSE06's isotropic hyperfine couplings were a median of 22% from 9 measured ones. That missed our marks, but beat predicting no change between like cases. This stack's HSE06 barrier for holes from Ge into amorphous Al₂O₃, as a mean over its interfaces, is 0.90 eV (28%) under one laboratory's measurement. A 4×4 k-mesh moved r²SCAN's formation energies of seven defects by up to 0.03 eV (about 1%) in a stack on Si that is 12 Å wide, and a Si vacancy's by 0.18 eV (about 5%) in one of 11 Å. The search for forms had one round unless the method says two, and it can miss a lower one, above all in a glass. After one round, a harder search put some charge over 0.1 eV lower in r²SCAN in 18 of 70 random defects, by 0.55 eV on average (19% of those formation energies) and up to 1.3. After two, a third round did so in 8 of 50 others, by 0.47 eV on average (23% of those formation energies) and up to 1.0. A state with fewer than two unpaired electrons had our DFT code's light search for lower electronic states, and its standard one lowered none of 180 such states. In 139 defects, VASP's r²SCAN levels on the same structures differed by 0.02 eV on average (0.8% of the first layer's HSE06 gap). In 73 cases drawn at random, a wider search from another seed found a passivated form over 0.1 eV lower in r²SCAN for 21, by up to 3.44 eV (74% of its binding energy). In 69 cases, VASP's r²SCAN binding energy on the same structures differed by 0.03 eV on average (0.5%).", "notes": ["The stack was built round an H atom at this site, so a larger passivant may have less room than one that was there as the insulator grew.", "In each charge the search preferred forms in which the passivant stays as a cap on that atom. One with other bonds can be lower.", "Bare: At a level outside the gap of Ge, one of the two charges would in time give its carrier to those bands. It stays at the defect here, since this thin cell's gap is wider or its own atoms hold it.", "With the passivant: No other charge was run, as no form had an orbital at the defect that could take one in that range. This cell can't show a shallow level.", "With the passivant: The defect may have further levels in its own layer's wider gap, since a charge whose orbital lies in the bands of Ge can't be kept on it here.", "With the passivant: In charge 0 it lies 0.6 Å into the amorphous Al₂O₃ from interface 2, the lower (001) face of Ge under Al₂O₃."], "conventions": "Edges, levels and orbitals count from each functional's own valence edge of Ge, where that layer comes nearest to the bare defect. A built-in field makes that edge vary with depth, which moves any energy that changes the charge. A binding energy is what it takes to remove the passivant, and a reaction energy is negative where passivation gives energy off. An energy at an edge or at mid-gap has the Fermi level there in Ge, and each defect in its lowest held charge. Atoms keep their numbers in the clean stack, added ones follow those, and z runs across the layers. Each near atom is at its periodic image nearest the defect, so a bond may cross the cell's edge. An IAO charge is an atom's charge in our DFT code's intrinsic atomic orbitals.", "band_edges_eV": {"HSE06": {"Ge": {"valence": 0.0, "conduction": 0.67}, "amorphous Al₂O₃": {"valence": -2.26, "conduction": 3.18}}, "HISS": {"Ge": {"valence": 0.0, "conduction": 0.93}, "amorphous Al₂O₃": {"valence": -2.7, "conduction": 3.81}}, "TASK": {"Ge": {"valence": 0.0, "conduction": 0.73}, "amorphous Al₂O₃": {"valence": -1.77, "conduction": 4.34}}, "r²SCAN": {"Ge": {"valence": 0.0, "conduction": 0.26}, "amorphous Al₂O₃": {"valence": -1.65, "conduction": 2.73}}, "G₀W₀ from HSE06, in the bulk crystal, on HSE06's scale, with no like correction to the defect's levels": {"known_error": "G₀W₀'s edges aren't shown to be better than the hybrids'.", "Ge": {"valence": -0.51, "conduction": 0.27}}}, "binding_energy_eV": {"against a free NH₂ radical": {"with both in charge 0": {"HSE06": 2.71, "HISS": 2.82, "r²SCAN": 2.79}, "at the valence edge": {"HSE06": 2.71, "HISS": 2.82, "r²SCAN": 2.66}, "at mid-gap": {"HSE06": 2.45, "HISS": 2.72, "r²SCAN": 2.53}, "at the conduction edge": {"HSE06": 2.12, "HISS": 2.25, "r²SCAN": 2.4}}}, "reaction_energy_at_mid-gap_eV": {"exchanging atoms with N₂ molecules and H₂ molecules": {"HSE06": -0.97, "HISS": -1.36, "r²SCAN": -1.05}, "from NH₃, giving off 1/2 H₂": {"HSE06": 0.14, "HISS": -0.14, "r²SCAN": -0.06}}, "effect on the gap of Ge": {"bare, it has a deep level in the gap; with the passivant, it is neutral across the gap": ["HSE06", "HISS"], "bare, it has the charge −1 across the gap, as a fixed charge or an ionised acceptor; with the passivant, it is neutral across the gap": ["r²SCAN"]}, "lowest_held_charges_as_the_Fermi_level_rises_through_that_gap": {"bare": {"HSE06": ["0", "−1"], "HISS": ["0", "−1"], "TASK": ["0", "−1"], "r²SCAN": ["−1"]}, "passivated": {"HSE06": ["0"], "HISS": ["0"], "r²SCAN": ["0"]}}, "charge_transition_levels_eV": {"bare": {"+1/0": {"HSE06": -0.33, "HISS": -0.2, "TASK": -0.52}, "0/−1": {"HSE06": 0.07, "HISS": 0.36, "TASK": 0.08, "r²SCAN": -0.12}}, "passivated": "No deep level was found."}, "agreement_of_the_functionals": {"spread_of_the_binding_energy_at_mid-gap": "0.27 eV, or 11% of HSE06's binding energy", "all_give_the_reaction_with_the_elements_one_sign": true, "all_give_one_effect_on_the_gap": false}, "bare_at_mid-gap_in_HSE06": [{"charge": "−1", "net_spin_moment_mu_B": 0, "atoms": [{"atom": "Ge6", "bonds_angstrom": {"Ge9": 2.516, "Ge16": 2.516, "Ge3": 2.557}, "bond_angles_degrees": [87.8, 92.8, 95.9], "iao_charge": 0.04, "iao_charge_in_the_clean_stack": 0.11}], "largest_move_of_a_host_atom_angstrom": {"within 5 Å": 0.5, "beyond": 0.06}, "localised_orbitals": [{"eV": -0.29, "spin": "both", "filling": 1.0, "share_on_the_near_atoms": 0.65, "largest_shares": {"Ge6": 0.28, "Ge16": 0.11, "Ge9": 0.05, "Ge24": 0.05}}], "included_correction_for_periodic_images_eV": 0.03}], "passivated_in_HSE06": [{"charge": "0", "net_spin_moment_mu_B": 0, "atoms": [{"atom": "N243", "bonds_angstrom": {"H244": 1.009, "H245": 1.015, "Ge6": 1.829}, "bond_angles_degrees": [104.5, 109.8, 114.1], "iao_charge": -0.8}, {"atom": "H244", "bonds_angstrom": {"N243": 1.009}, "iao_charge": 0.3}, {"atom": "H245", "bonds_angstrom": {"N243": 1.015}, "iao_charge": 0.31}, {"atom": "Ge6", "bonds_angstrom": {"N243": 1.829, "Ge16": 2.411, "Ge3": 2.465, "Ge9": 2.469}, "bond_angles_degrees": [91.1, 100.2, 107.9, 109.0, 110.6, 136.0], "iao_charge": 0.41, "iao_charge_in_the_clean_stack": 0.11}], "new_bonds_angstrom": {"Ge6–N243": 1.83, "N243–H244": 1.01, "N243–H245": 1.02}, "largest_move_of_a_host_atom_angstrom": {"within 5 Å": 0.17, "beyond": 0.08}, "included_correction_for_periodic_images_eV": 0.0, "near_atoms_angstrom": {"N243": [-0.18, 0.28, -0.15], "H245": [-0.96, -0.37, -0.17], "H244": [0.31, 0.13, -1.02], "Ge6": [0.84, -0.03, 1.34], "O219": [-0.23, -1.5, -2.3], "O137": [2.39, -0.43, -1.43], "Ge16": [-0.89, 0.85, 2.77], "O115": [-1.14, -2.88, 0.09], "Al197": [1.58, -1.71, -2.37], "O117": [-2.74, 1.99, -0.36], "Ge3": [2.72, 1.55, 1.37], "Ge7": [-2.23, 2.39, 1.36], "Ge9": [1.9, -2.0, 2.39], "Al176": [-0.56, -3.26, -1.55], "O113": [3.16, 1.82, -0.31], "Al158": [2.79, 1.33, -2.01], "O230": [1.32, 1.45, -3.15], "O139": [0.01, 3.4, -1.65], "Al148": [-1.71, 3.13, -1.34], "O138": [-1.65, 2.1, -2.87], "Al143": [-0.76, -1.14, -3.94], "Al141": [0.02, 2.74, -3.35], "O112": [-4.43, -0.31, -0.38]}}], "hydrogen's_vibrations_in_r²SCAN": {"charge": "0", "stretches_with_only_that_bond's_atoms_moving_per_cm": [{"bond": "N243–H245", "length_angstrom": 1.018, "with_H": {"harmonic": 3487, "anharmonic_fundamental": 3343}, "with_D": {"harmonic": 2548, "anharmonic_fundamental": 2471}}]}, "run_times": ["r²SCAN relaxation in our DFT code, 8 runs (241 to 242 atoms): 102 to 469 s each on 16 vCPUs (AMD EPYC).", "search of the defect's forms with the learned potential PET-MAD, 3 runs (241 to 244 atoms): 154 to 643 s each on 16 vCPUs (AMD EPYC, Intel Xeon).", "r²SCAN single point with a search for lower states in our DFT code, 3 runs (241 to 242 atoms): 150 to 241 s each on 16 vCPUs (AMD EPYC).", "r²SCAN rough single points on the proposed forms in our DFT code, 5 runs (241 to 244 atoms): 50 to 397 s each on 16 vCPUs (AMD EPYC, Intel Xeon, Intel Xeon 6975P-C, Intel Xeon Platinum 8259CL).", "HSE06 relaxation in our DFT code (242 atoms): 231 s on 32 vCPUs (AMD EPYC).", "HSE06 single point with a search for lower states in our DFT code, 2 runs (242 to 244 atoms): 46 to 51 s each on one H100.", "HSE06 relaxation in our DFT code, 3 runs (241 atoms): 23 to 28 s each on one H200.", "HSE06 single point with a search for lower states in our DFT code, 3 runs (241 atoms): 43 to 48 s each on one H200.", "HISS single point with a search for lower states in our DFT code, 4 runs (241 to 242 atoms): 58 to 83 s each on one H200.", "TASK single point with a search for lower states in our DFT code, 4 runs (241 to 242 atoms): 160 to 453 s each on 16 vCPUs (AMD EPYC, Intel Xeon).", "r²SCAN relaxation in our DFT code, 5 runs (244 atoms): 14 to 23 s each on one H100.", "relaxations with a learned potential, and not DFT, 2 runs (244 atoms): 8 to 16 s each on one shared H100.", "r²SCAN single point with a search for lower states in our DFT code (244 atoms): 14 s on one H100.", "HSE06 relaxation in our DFT code (244 atoms): 22 s on one H100.", "HISS single point with a search for lower states in our DFT code (244 atoms): 86 s on one H100.", "r²SCAN displacements of hydrogen in our DFT code (244 atoms): 617 s on 16 vCPUs (Intel Xeon 6975P-C)."]}